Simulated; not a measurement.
{"formula": "BaRhIn4", "space_group": "Pmma", "property": "orbital make-up of the electronic states", "method": {"name": "r²SCAN, with Löwdin's projections of the states", "program": "our DFT code", "known_error": "In our tests on 61 crystals, our DFT code and VASP agreed within 0.05 eV on a centre and 1 point on a share nine times in ten, but another choice of orbitals often changes a share by 10 to 60% of itself, and typically moves a centre by 0.1 eV, or by 0.3 for an early metal's d and 0.7 for a metal's p."}, "notes": ["Our DFT code projects the states on free atoms' orbitals, made orthogonal by Löwdin's method, and our own script averages over energy, so counts and shares are approximate.", "A shell's centre is the mean energy of the middle 80% of its filled states, over all its element's atoms, and its marks are the means around their 10% and 90% points. Its count includes its share of the bonds, so a formally empty shell has one too.", "Energies are from the Fermi level, and states are counted down to −12 eV, or −17 for Ba 5p, In 5s and In 5p. A shell may have gaps between its marks, so its centre is a mean and needn't be a level. Weight in a distant band can pull a mark far out, and the centre too.", "Densities of states are of both spins, and are converged to about 5%, except beside narrow peaks and in dips. Those at the Fermi level are averaged over about 0.1 eV, so beside a steep edge they take in its tail.", "The rest of the states lies in shells that aren't named, such as most elements' outer s, or in no orbital, as between the atoms. Most metals' empty p shells aren't projected on, so their neighbours' counts and shares take in part of that weight.", "The empty d shell of Ba is projected on for the shares, and not for the counts.", "The d shell of Ba is wide enough to take in part of the neighbours' states, so its weight at the Fermi level can be too high.", "These states are calculated without spin–orbit coupling, which would split Ba 5p and In 5p."], "structure": {"cell": {"a": 8.698, "b": 4.42, "c": 7.994}, "sites": [["Ba", "2e", 0.25, 0, 0.3955], ["Rh", "2e", 0.25, 0, 0.8215], ["In", "2a", 0, 0, 0], ["In", "2f", 0.25, 0.5, 0.0565], ["In", "4j", 0.0691, 0.5, 0.7083]], "relaxed_in": "r²SCAN", "starting_structure": "a calculated one, made by putting other elements into a structure from the Materials Project or the Crystallography Open Database and relaxing it with the learned potential PET-OMat"}, "values": {"filled_shells": {"Ba 5p": {"electrons_per_atom": 5.9, "centre_eV": -13.75, "lower_mark_eV": -14.0, "upper_mark_eV": -13.2}, "Rh 4d": {"electrons_per_atom": 8.5, "centre_eV": -2.28, "lower_mark_eV": -3.8, "upper_mark_eV": -1.0}, "In 5s": {"electrons_per_atom": 1.2, "centre_eV": -5.36, "lower_mark_eV": -8.3, "upper_mark_eV": -2.1}, "In 5p": {"electrons_per_atom": 2.1, "centre_eV": -2.78, "lower_mark_eV": -7.6, "upper_mark_eV": -0.5}}, "states_at_the_fermi_level_per_eV_per_atom": 0.29, "mean_states_per_eV_per_atom_in_ranges_from_the_fermi_level": {"−1.5 to 0 eV": 0.58, "−0.3 to 0 eV": 0.39, "0 to 0.3 eV": 0.24, "0 to 1.5 eV": 0.37}, "shares_at_the_fermi_level_percent": {"In 5p": 57, "Ba 5d": 16, "Rh 4d": 15, "In 5s": 8, "the rest": 5}, "states_at_the_fermi_level_per_eV_per_atom_of_its_element": {"Ba 5d": 0.28, "Rh 4d": 0.27, "In 5s": 0.036, "In 5p": 0.25}}, "ground_state": {"method": "r²SCAN", "program": "our DFT code", "energy_above_hull_meV_per_atom": 17, "magnetic_order": "none"}, "notes_on_the_results": {"notes": ["Within 1.5 eV of the Fermi level the density of states, per eV and atom and averaged over about 0.1 eV, is highest (0.73) at −0.60 eV. Within 1.5 eV of the Fermi level it is lowest (0.22) at +0.20 eV."]}, "run_times": {"this_property": ["Our DFT code, r²SCAN single point with density of states, 2 runs (12 atoms, 160 k-points, 1,080-point k-mesh for the density of states): 36 to 43 s each on 16 vCPUs (AMD EPYC).", "Of these, the runs added for the analysis of the shells (methods run: r²SCAN) used 11 vCPU-minutes.", "Of these, the runs added for the analysis of the Fermi level (methods run: r²SCAN) used 9.6 vCPU-minutes.", "A calculation may also rest on runs that weren't added for it."]}}